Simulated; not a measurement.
{"formula": "Ta", "space_group": "Im-3m", "property": "the bulk modulus, at the volume where the RPA's energy is least", "method": {"name": "the RPA on the bulk modulus, starting from the crystal as relaxed in r²SCAN", "program": "VASP 6.6.1; our DFT code", "by_quantity": ["bulk modulus: RPA"], "in_general": "Exact exchange plus correlation in the random-phase approximation (RPA), on r²SCAN's orbitals, at five volumes, without vibrations. The ground state's own method gives the curve's shape. Against measurements listed by Goldzak et al. (2022) and Levämäki et al. (2014), it missed on average by 2% for seven simple insulators, 4% for ten nonmagnetic transition metals and 7% for five soft metals. r²SCAN missed by 3, 8 and 6%. VASP gives the exchange and correlation energies, or our DFT code for a soft metal, and in a check the other repeats them. Our own scripts choose the cells, combine and extrapolate the runs, and fit the curve.", "caveats": ["VASP freezes the 4f shell of Ta, which can tilt the RPA's energy with the volume. In our tests at two volumes 15% apart, VASP favoured the smaller more than a second program, our DFT code, did, by 25 meV per atom in HfO₂, 11 in KTaO₃ and 15 in WO₃.", "The error allows for that.", "The error is judged from the energies' scatter and their changes with the settings, and from the error of the volume, on which a modulus depends steeply. It leaves out the RPA's own error."]}, "notes": ["VASP calculated the energy by the RPA, with exact exchange, on r²SCAN's orbitals, at 14.78, 16.33, 18.05, 19.95 and 22.04 Å³ per atom.", "VASP freezes the 4f shell of Ta, which can tilt the RPA's energy with the volume. In our tests at two volumes 15% apart, VASP favoured the smaller more than a second program, our DFT code, did, by 25 meV per atom in HfO₂, 11 in KTaO₃ and 15 in WO₃. The error allows for that.", "The error is judged from the energies' scatter and their changes with the settings, and from the error of the volume, on which a modulus depends steeply. It leaves out the RPA's own error. The calculations went as far as 512 k-points."], "values": {"bulk_modulus_by_the_RPA_in_GPa": 200}, "structure": {"cell": {"a": 3.305}, "sites": [["Ta", "2a", 0, 0, 0]], "relaxed_in": "r²SCAN", "starting_structure": "a measured one from the Crystallography Open Database"}, "notes_on_the_results": {"notes": ["Bulk modulus by the RPA: 200 ± 14 GPa, at zero pressure and without vibrations. That is at 17.94 Å³ per atom, where its energy is least.", "From the same cells r²SCAN gives 205 GPa, at its own 18.05 Å³ per atom. The two methods' own moduli differ by no more than the error, so this doesn't settle which is the larger.", "At those volumes the RPA's energy lies 460, 98, 0, 116 and 418 meV per atom above the lowest of them, and r²SCAN's figures are 510, 122, 0, 109 and 408.", "r²SCAN's curve is scaled and tilted to fit the RPA's energies, which scatter about it by 2.6 meV per atom. The symmetry is kept, so nothing here tests whether the crystal is stable."], "on_the_method": {"uncertainty_of_the_calculation": {"bulk modulus": "13 GPa"}}}, "run_times": {"this_calculation": ["Our DFT code, r²SCAN relaxation in a fixed cell, 5 runs (1 atom, 23×23×23 k-mesh, 1 step): 3 to 4 s each on 4 vCPUs (Intel Xeon), summing to 18 s."]}}